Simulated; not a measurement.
{"formula": "Ba3SrBi2S", "space_group": "Immm", "property": "effective masses", "method": {"name": "r²SCAN+rVV10 without spin–orbit coupling or phonons, as the bare bands' conductivity masses, averaged over each edge's carriers at 300 K", "program": "The DFT code and BoltzTraP2 26.3.1"}, "notes": ["A carrier's mass is the harmonic mean over directions.", "The distance to the next band is the least at one k-point, among the states within 0.1 eV of the edge.", "Spin–orbit coupling on its heavy atoms can change the masses markedly.", "Coordinates of k are in the reciprocal axes of the conventional cell.", "The remaining notes are on the crystal's structure and ground state.", "The ground state's two gaps alone don't show whether spin–orbit coupling has inverted the bands.", "Without spin–orbit coupling, the gap in r²SCAN+rVV10 of a compound of Pb, Bi or Po can be far wider than the real one, as it is in PbTe and Bi₂Te₃.", "With spin–orbit coupling a gap in r²SCAN+rVV10 is usually too narrow, unless the bands are inverted, so it needn't be nearer the real one than the gap without."], "caution": "Some of these results are doubtful; see the notes after them.", "structure": {"cell": {"a": 5.567, "b": 5.757, "c": 18.362}, "sites": [["Ba", "2a", 0, 0, 0], ["Ba", "4j", 0.5, 0, 0.324], ["Sr", "2c", 0.5, 0.5, 0], ["Bi", "4j", 0.5, 0, 0.1323], ["S", "2d", 0.5, 0, 0.5]], "relaxed_in": "r²SCAN+rVV10", "starting_structure": "a calculated one from the Alexandria database"}, "values": {"electron_mass_mₑ": 0.31, "electron_masses_by_direction_mₑ": {"along b": 0.2, "along a": 0.27, "along c": 1.0}, "electron_density_of_states_mass_mₑ": 0.35, "effective_density_of_conduction_states_at_300_K_per_cm3": 5.3e+18, "conduction_bottom_at": "zone-boundary point k = (0, 0, 1)", "distance_to_the_next_conduction_band_eV": 0.24, "hole_mass_mₑ": 0.62, "hole_masses_by_direction_mₑ": {"along c": 0.43, "along a": 0.57, "along b": 1.3}, "hole_density_of_states_mass_mₑ": 1.4, "effective_density_of_valence_states_at_300_K_per_cm3": 4.3e+19, "valence_top_at": "near k = (0.1, 0, 0)", "distance_to_the_next_valence_band_eV": 0.0}, "ground_state": {"method": "r²SCAN+rVV10", "program": "dft", "energy_above_hull_meV_per_atom": 79, "magnetic_order": "none"}, "notes_on_the_results": {"notes": ["HSE06 puts the conduction bottom at Γ, so the electrons' masses may differ from these.", "Spin–orbit coupling may invert these bands, which would make these masses false."], "on_the_method": {"known_error": "Spin–orbit coupling takes much of this crystal's gap, so these masses can be far off, which our tests don't cover."}}, "run_times": {"this_property": ["r²SCAN+rVV10 single point with band energies (7 atoms, 72 k-points, bands at 40 k-points): 16 s on 4 vCPUs (AMD EPYC).", "r²SCAN+rVV10 single point with band energies, 5 runs (7 atoms, 72 k-points): from 9 s (bands at 141 k-points) to 14 s (bands at 320 k-points) on 16 vCPUs (AMD EPYC), summing to 56 s.", "BoltzTraP2, band interpolation and Boltzmann transport (7 atoms, 6 bands, 663 irreducible k-points): 20 s on 4 vCPUs (AMD EPYC).", "Together these used 17 vCPU-minutes."]}}